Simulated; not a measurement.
{"formula": "BaSiO3", "space_group": "P2_12_12_1", "property": "band gap", "method": {"name": "HSE06, without phonons or spin–orbit coupling, but for the values that name the coupling", "program": "dft"}, "notes": ["HSE06's band edges were sought on its k-mesh, at points where the ground state's bands lie at or near their edges, and where its own levels pointed to a narrower gap. So a place that symmetry doesn't fix is usually taken from those bands, and is only rough.", "Coordinates of k are in the reciprocal axes of the conventional cell.", "The remaining notes are on the crystal's structure and ground state.", "A real form can lie above another if it is made at high pressure or temperature. DFT can also misrank two forms, as r²SCAN puts rutile above anatase, and hcp Co above bcc."], "structure": {"cell": {"a": 4.589, "b": 5.617, "c": 12.473}, "sites": [["Ba", "4a", 0.2292, 0.1868, 0.1425], ["Si", "4a", 0.176, 0.8005, 0.9266], ["O", "4a", 0.177, 0.28, 0.5433], ["O", "4a", 0.2413, 0.0762, 0.9041], ["O", "4a", 0.2435, 0.6142, 0.8328]], "relaxed_in": "r²SCAN", "starting_structure": "a calculated one from the Materials Project"}, "values": {"band_gap_eV": 6.38, "gap_type": "indirect", "valence_top_at": "near k = (0.4, 0, 0.11)", "conduction_bottom_at": "Γ", "least_direct_gap_eV": 6.5, "least_direct_gap_at": "Γ", "band_gap_with_spin_orbit_eV": 6.37}, "ground_state": {"method": "r²SCAN", "program": "dft", "energy_above_hull_meV_per_atom": 15, "band_gap_eV": 5.36, "magnetic_order": "none"}, "notes_on_the_results": {"notes": ["The gap with spin–orbit coupling is HSE06's, less the 0.01 eV that the coupling takes from the gap in r²SCAN on this structure.", "The remaining notes are on the crystal's structure and ground state.", "The crystal lies 15 meV per atom above another structure of this formula, one from the Materials Project in space group C2/c."], "on_the_method": {"known_error": "In our tests on 19 crystals other than halides to which it gave over 6 eV, HSE06 missed the measured gap, mostly an edge of absorption, by 0.65 eV on average, and was usually too narrow."}}, "run_times": {"this_property": ["HSE06 single point with band energies (20 atoms, 18 k-points, bands at 1 k-point): 59 s on 16 vCPUs (AMD EPYC).", "r²SCAN+SOC single point with band energies (20 atoms, 32 k-points, with a search for the band edges): 7.8 min on 16 vCPUs (Intel Xeon).", "Together these used 2.4 vCPU-hours.", "Of these, the runs added for a study of the band edges with spin–orbit coupling used 2.1 vCPU-hours."]}}